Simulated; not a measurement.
{"formula": "Ca12Al14O33", "space_group": "I-4", "property": "the band gap in LAK, TASK, mTASK or HLE17, semilocal stand-ins for a hybrid", "method": {"name": "a meta-GGA made for gaps, starting from the crystal as relaxed in r²SCAN", "program": "VASP 6.6.1", "settings": {"functional": "LAK"}, "run_in": "LAK", "in_general": "Each meta-GGA is self-consistent on the ground state's structure and magnetic order, without spin–orbit coupling. Against measured gaps, our mean signed errors for s–p semiconductors and for insulators over 4.5 eV were: TASK +0.1 and −0.5 eV, mTASK +0.4 and +0.5, LAK −0.2 and −2.4, HLE17 −0.3 and −1.7, and r²SCAN −0.6 and −2.5. All were low for oxides with empty d shells, and TASK averaged −0.7 in oxides and fluorides. VASP gives the levels, and our own scripts find the band edges. Any check in GPAW calls Libxc through a wrapper of our own for LAK and HLE17, and makes some of its PAW files afresh.", "caveats": ["The real crystal has an extra oxide ion in a sixth of its cages, at random. This is an ordered model of it."]}, "structure": {"cell": {"a": 12.002, "c": 11.903}, "sites": [["Ca", "4e", 0, 0, 0.3213], ["Ca", "4f", 0, 0.5, 0.5144], ["Ca", "8g", 0.1113, 0.2468, 0.1227], ["Ca", "8g", 0.1352, 0.7543, 0.6232], ["Al", "2a", 0, 0, 0], ["Al", "2c", 0, 0.5, 0.25], ["Al", "8g", 0.0165, 0.7692, 0.8567], ["Al", "8g", 0.0181, 0.7304, 0.3925], ["Al", "8g", 0.1259, 0.2504, 0.6256], ["O", "2b", 0, 0, 0.5], ["O", "8g", 0.0353, 0.192, 0.7232], ["O", "8g", 0.0373, 0.308, 0.5249], ["O", "8g", 0.058, 0.5972, 0.3411], ["O", "8g", 0.0594, 0.8932, 0.9207], ["O", "8g", 0.0675, 0.3181, 0.9364], ["O", "8g", 0.0691, 0.1938, 0.3068], ["O", "8g", 0.1473, 0.7114, 0.816], ["O", "8g", 0.1534, 0.7797, 0.4273]], "relaxed_in": "r²SCAN", "starting_structure": "a calculated one from the Alexandria database"}, "values": {"band_gap_in_LAK_in_eV": 1.91, "excess_of_the_least_direct_gap_over_the_band_gap_in_LAK_in_eV": 0}, "notes_on_the_results": {"notes": ["Band gap in LAK, by VASP, on the structure that r²SCAN gave: 1.91 eV, direct, at Γ.", "Band gap in r²SCAN itself, by our DFT code in the ground state: 2.26 eV, direct, at Γ."]}, "run_times": {"this_calculation": ["VASP, LAK ground state and band-edge search (59 atoms, 16 k-points): 56 min on 16 vCPUs (AMD EPYC)."]}}